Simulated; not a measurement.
{"series": "Permittivity and gap: rock-salt MgO with 2 Be for Mg in 16 formula units, with its cations in a quasi-random order, as a (001) film clamped to the lattice of an electrode", "what_changes": "the electrode", "about": "These values are gathered from the members' own records, and the series may have further members that aren't given here. A pair of members is compared in the methods that have both. The methods disagree on it if two put it in opposite orders, each by more than any stated margin, and it's otherwise too close to tell if one is within that margin. Signs are counted likewise. A percentage is null where the mean size is within the margin. Agreement between methods doesn't show that they're right.", "quantities": [{"quantity": "1000 over the static permittivity normal to the film", "methods_and_checks": ["DFT in VASP at 0 K, in small ordered cells, from structures that the learned potential PET-MAD proposed. Each functional has its own relaxations. Of the checks against measurements that bear on such cells, r²SCAN+rVV10 passed 2 and missed 2, as the members' records say. It missed the check of changes with doping and alloying. A doped cell is one arrangement in one shape of cell, either of which can decide the sign of a change. Measured films of about Mg₁₃Be₃O₁₆ have a permittivity of 18 (Lee and others), nearly twice MgO's, which this method misses: r²SCAN+rVV10 gives about 9.6, against MgO's 9.5."], "members": [{"member": "NbN", "note": "By formal charges, its ions' shifts give a polarisation in µC/cm² of 22 in r²SCAN+rVV10, 21.2 in PBEsol and 21.4 in the LDA.", "r²SCAN+rVV10": 137.3, "PBEsol": 125.4, "LDA": 130.2}, {"member": "TiN", "note": "By formal charges, its ions' shifts give a polarisation in µC/cm² of 20.1 in r²SCAN+rVV10, 19.3 in PBEsol and 19.1 in the LDA.", "r²SCAN+rVV10": 115.7, "PBEsol": 101.8, "LDA": 110.3}, {"member": "VN", "note": "By formal charges, its ions' shifts give a polarisation in µC/cm² of 19.2 in r²SCAN+rVV10, 18.5 in PBEsol and 17.8 in the LDA.", "r²SCAN+rVV10": 91.4, "PBEsol": 75.8, "LDA": 85.6}], "agreement": {"margin": 0.9, "all methods": {"on_each_member's_sign": {"agree": 3, "disagree": 0}, "on_each_pair's_order": {"agree": 3, "disagree": 0}}, "PBEsol against r²SCAN+rVV10": {"on_each_member's_sign": {"agree": 3, "disagree": 0}, "on_each_pair's_order": {"agree": 3, "disagree": 0}, "mean_difference": -13.8, "mean_absolute_difference_as_percent_of_the_mean_size": 12.0, "mean_absolute_difference_in_changes_between_members_as_percent_of_their_mean_size": 8.1}, "LDA against r²SCAN+rVV10": {"on_each_member's_sign": {"agree": 3, "disagree": 0}, "on_each_pair's_order": {"agree": 3, "disagree": 0}, "mean_difference": -6.1, "mean_absolute_difference_as_percent_of_the_mean_size": 5.3, "mean_absolute_difference_in_changes_between_members_as_percent_of_their_mean_size": 3.7}}}, {"quantity": "1000 over the mean static permittivity", "methods_and_checks": ["DFT in VASP at 0 K, in small ordered cells, from structures that the learned potential PET-MAD proposed. Each functional has its own relaxations. Of the checks against measurements that bear on such cells, r²SCAN+rVV10 passed 2 and missed 2, as the members' records say. It missed the check of changes with doping and alloying. A doped cell is one arrangement in one shape of cell, either of which can decide the sign of a change. Measured films of about Mg₁₃Be₃O₁₆ have a permittivity of 18 (Lee and others), nearly twice MgO's, which this method misses: r²SCAN+rVV10 gives about 9.6, against MgO's 9.5."], "members": [{"member": "NbN", "note": "By formal charges, its ions' shifts give a polarisation in µC/cm² of 22 in r²SCAN+rVV10, 21.2 in PBEsol and 21.4 in the LDA.", "r²SCAN+rVV10": 67.1, "PBEsol": 70.9, "LDA": 70.1}, {"member": "TiN", "note": "By formal charges, its ions' shifts give a polarisation in µC/cm² of 20.1 in r²SCAN+rVV10, 19.3 in PBEsol and 19.1 in the LDA.", "r²SCAN+rVV10": 98.6, "PBEsol": 96.0, "LDA": 99.8}, {"member": "VN", "note": "By formal charges, its ions' shifts give a polarisation in µC/cm² of 19.2 in r²SCAN+rVV10, 18.5 in PBEsol and 17.8 in the LDA.", "r²SCAN+rVV10": 102.9, "PBEsol": 90.8, "LDA": 96.0}], "agreement": {"margin": 0.8, "all methods": {"on_each_member's_sign": {"agree": 3, "disagree": 0}, "on_each_pair's_order": {"agree": 2, "disagree": 1}}, "PBEsol against r²SCAN+rVV10": {"on_each_member's_sign": {"agree": 3, "disagree": 0}, "on_each_pair's_order": {"agree": 2, "disagree": 1}, "mean_difference": -3.63, "mean_absolute_difference_as_percent_of_the_mean_size": 6.9, "mean_absolute_difference_in_changes_between_members_as_percent_of_their_mean_size": 44.4}, "LDA against r²SCAN+rVV10": {"on_each_member's_sign": {"agree": 3, "disagree": 0}, "on_each_pair's_order": {"agree": 2, "disagree": 1}, "mean_difference": -0.9, "mean_absolute_difference_as_percent_of_the_mean_size": 4.1, "mean_absolute_difference_in_changes_between_members_as_percent_of_their_mean_size": 27.7}}}, {"quantity": "the permittivity between fields of ±1 MV/cm normal to the film", "methods_and_checks": ["DFT in VASP at 0 K, in small ordered cells, from structures that the learned potential PET-MAD proposed. Each functional has its own relaxations. For such cells it has no check against measurements. A doped cell is one arrangement in one shape of cell, either of which can decide the sign of a change."], "members": [{"member": "NbN", "r²SCAN+rVV10": 7.29, "PBEsol": 7.98, "LDA": 7.69}, {"member": "TiN", "r²SCAN+rVV10": 8.63, "PBEsol": 9.83, "LDA": 9.05}, {"member": "VN", "r²SCAN+rVV10": 10.9, "PBEsol": 13.2, "LDA": 11.7}], "agreement": {"margin": 0.3, "all methods": {"on_each_member's_sign": {"agree": 3, "disagree": 0}, "on_each_pair's_order": {"agree": 3, "disagree": 0}}, "PBEsol against r²SCAN+rVV10": {"on_each_member's_sign": {"agree": 3, "disagree": 0}, "on_each_pair's_order": {"agree": 3, "disagree": 0}, "mean_difference": 1.4, "mean_absolute_difference_as_percent_of_the_mean_size": 15.6, "mean_absolute_difference_in_changes_between_members_as_percent_of_their_mean_size": 44.6}, "LDA against r²SCAN+rVV10": {"on_each_member's_sign": {"agree": 3, "disagree": 0}, "on_each_pair's_order": {"agree": 3, "disagree": 0}, "mean_difference": 0.54, "mean_absolute_difference_as_percent_of_the_mean_size": 6.0, "mean_absolute_difference_in_changes_between_members_as_percent_of_their_mean_size": 11.1}}}, {"quantity": "the gap, in eV", "methods_and_checks": ["DFT in VASP at 0 K, in small ordered cells, from structures that the learned potential PET-MAD proposed. Each functional has its own relaxations, but for the hybrids and any G₀W₀, which are on the r²SCAN+rVV10 structures. Of the checks against measurements that bear on such cells, HSE06 passed 1 and missed none, as the members' records say. A doped cell is one arrangement in one shape of cell, either of which can decide the sign of a change."], "members": [{"member": "NbN", "r²SCAN+rVV10": 4.86, "PBEsol": 3.99, "LDA": 4.24, "HSE06": 5.78, "dielectric-dependent hybrid": 7.12}, {"member": "TiN", "r²SCAN+rVV10": 5.34, "PBEsol": 4.42, "LDA": 4.74, "HSE06": 6.27, "dielectric-dependent hybrid": 7.65}, {"member": "VN", "r²SCAN+rVV10": 5.73, "PBEsol": 4.81, "LDA": 5.17, "HSE06": 6.67, "dielectric-dependent hybrid": 8.09}], "agreement": {"margin": 0.02, "all methods": {"on_each_member's_sign": {"agree": 3, "disagree": 0}, "on_each_pair's_order": {"agree": 3, "disagree": 0}}, "PBEsol against r²SCAN+rVV10": {"on_each_member's_sign": {"agree": 3, "disagree": 0}, "on_each_pair's_order": {"agree": 3, "disagree": 0}, "mean_difference": -0.903, "mean_absolute_difference_as_percent_of_the_mean_size": 17.0, "mean_absolute_difference_in_changes_between_members_as_percent_of_their_mean_size": 5.7}, "LDA against r²SCAN+rVV10": {"on_each_member's_sign": {"agree": 3, "disagree": 0}, "on_each_pair's_order": {"agree": 3, "disagree": 0}, "mean_difference": -0.593, "mean_absolute_difference_as_percent_of_the_mean_size": 11.2, "mean_absolute_difference_in_changes_between_members_as_percent_of_their_mean_size": 6.9}, "HSE06 against r²SCAN+rVV10": {"on_each_member's_sign": {"agree": 3, "disagree": 0}, "on_each_pair's_order": {"agree": 3, "disagree": 0}, "mean_difference": 0.93, "mean_absolute_difference_as_percent_of_the_mean_size": 17.5, "mean_absolute_difference_in_changes_between_members_as_percent_of_their_mean_size": 2.3}, "dielectric-dependent hybrid against r²SCAN+rVV10": {"on_each_member's_sign": {"agree": 3, "disagree": 0}, "on_each_pair's_order": {"agree": 3, "disagree": 0}, "mean_difference": 2.31, "mean_absolute_difference_as_percent_of_the_mean_size": 43.5, "mean_absolute_difference_in_changes_between_members_as_percent_of_their_mean_size": 11.5}}}]}